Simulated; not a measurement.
{"formula": "CuC6H10O4N2·2H2O", "space_group": "P2_1", "property": "a calculation that gave no result", "of": {"calculation": "magnetocrystalline anisotropy", "settings": {"functional": "r2SCAN", "self-consistent": false}}, "method": {"name": "magnetocrystalline anisotropy, for the crystal as relaxed in r²SCAN+rVV10", "program": "dft"}, "notes": ["The remaining notes are on the crystal's structure and ground state.", "r²SCAN binds monovalent Cu in oxides too weakly against divalent Cu and the metal, by about 0.1 eV for each Cu atom in our test against measurement. So it makes Cu₂O unstable against CuO and Cu, though the real one is stable.", "Without a U, the gap in r²SCAN+rVV10 of a compound with moments on an open d shell can be several times too narrow.", "r²SCAN+rVV10 can choose the wrong magnetic order, or give one to a crystal that really has none."], "structure": {"cell": {"a": 5.107, "b": 8.455, "c": 11.144, "beta": 101.3}, "sites": [["N", "2a", 0.1084, 0, 0.2608], ["N", "2a", 0.2813, 0.2877, 0.3178], ["H", "2a", -0.0194, 0.6917, 0.1729], ["H", "2a", 0.0484, 0.4617, 0.8041], ["H", "2a", 0.0771, 0.9905, 0.7971], ["H", "2a", 0.1001, 0.1362, 0.6856], ["H", "2a", 0.1794, 0.9038, 0.313], ["H", "2a", 0.2758, 0.7489, 0.9065], ["H", "2a", 0.0966, 0.7989, 0.9995], ["H", "2a", 0.2455, 0.0712, 0.1015], ["H", "2a", 0.2516, 0.5211, 0.0012], ["H", "2a", 0.4007, 0.3629, 0.9843], ["H", "2a", 0.3657, 0.7096, 0.4425], ["H", "2a", 0.4171, 0.5624, 0.224], ["H", "2a", 0.4252, 0.9347, 0.5777], ["H", "2a", 0.4865, 0.9736, 0.2117], ["Cu", "2a", 0.0065, 0.1707, 0.3678], ["C", "2a", 0.0094, 0.6007, 0.2435], ["C", "2a", 0.1987, 0.4478, 0.4817], ["C", "2a", 0.3047, 0.5801, 0.2969], ["C", "2a", 0.3217, 0.0581, 0.1999], ["C", "2a", 0.3609, 0.433, 0.3816], ["C", "2a", 0.4291, 0.2165, 0.2507], ["O", "2a", 0.0164, 0.3498, 0.4876], ["O", "2a", 0.2241, 0.4095, 0.9786], ["O", "2a", 0.2497, 0.5672, 0.5512], ["O", "2a", 0.261, 0.7431, 0.994], ["O", "2a", 0.3528, 0.7683, 0.7712], ["O", "2a", 0.4151, 0.7178, 0.3625]], "relaxed_in": "r²SCAN+rVV10", "starting_structure": "a measured one from the Crystallography Open Database"}, "ground_state": {"method": "r²SCAN+rVV10", "program": "dft", "energy_above_hull_meV_per_atom": 139, "magnetic_order": "antiferromagnetic"}, "notes_on_the_results": {"notes": ["The anisotropy is not settled, since second variation couldn't be solved, and self-consistent runs alone aren't made for an order of so low a symmetry. The finest k-mesh has 30 points, with a smearing of 0.05 eV.", "The remaining notes are on the crystal's structure and ground state.", "Its volume ends 8% smaller than in the measured structure from which it began. The calculation leaves out thermal and zero-point expansion."]}, "run_times": {"this_calculation": ["r²SCAN single point with force-theorem magnetic anisotropy, stopped by an error (58 atoms, 30 k-points, spin-polarised): 3.4 min on 16 vCPUs (AMD EPYC).", "r²SCAN single point (58 atoms, 30 k-points, spin-polarised): 95 s on 16 vCPUs (AMD EPYC).", "pymatgen, Ewald sums of magnetic dipoles: 1 s on 4 vCPUs (AMD EPYC).", "Together these used 80 vCPU-minutes."]}}